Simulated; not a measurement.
{"formula": "MnAu2Zn8", "space_group": "Immm", "property": "relaxed structure and formation energy", "method": {"name": "r²SCAN", "program": "dft", "known_error": "On magnetic metals in our tests, it missed measured formation enthalpies by 0.08 eV per atom and volumes by 2% on average. Its competing phases and elements may have used any of our builds. Put on one zero, their energies agreed within 0.13 meV per atom in nine of ten, but about one magnetic run in fifty ended in another state."}, "notes": ["A learned potential took the relaxation's first steps, and DFT finished it. No distortion of lower symmetry was looked for, except any that an order of spins or orbitals brings, so the crystal may be unstable against one.", "The values with spin–orbit coupling rest on a further run, with no atom moved and the spins started along c. All the others leave it out.", "The hull is built from a list of measured and predicted phases of these elements, in the same method. Most of those were relaxed by a learned potential and then loosely by DFT, which in a few left the potential's cell as it was.", "In our tests the cohesive energies of 22 transition metals missed by 0.4 eV per atom on average, and a compound carries its elements' errors in proportion.", "The states at the Fermi level are averaged over about 0.1 eV.", "A label such as Zn1 counts that element's sites, in the structure's order.", "The formation energy is relative to antiferromagnetic δ-Mn (lower in r²SCAN than its usual form), fcc Au and hcp Zn.", "Our list of phases has no other structure of this formula, so none was compared.", "r²SCAN can give a metal moments that are too large, or that the real one lacks, and can choose the wrong order."], "structure": {"cell": {"a": 4.267, "b": 7.128, "c": 10.911}, "sites": [["Mn", "2a", 0, 0, 0], ["Au", "4i", 0, 0, 0.2898], ["Zn", "4h", 0, 0.2052, 0.5], ["Zn", "4j", 0.5, 0, 0.1472], ["Zn", "8l", 0, 0.301, 0.137]], "relaxed_in": "r²SCAN", "before_relaxation": {"source": "a calculated one from the Alexandria database", "space_group": "Immm", "cell": {"a": 4.287, "b": 7.221, "c": 11.077}, "sites": [["Mn", "2a", 0, 0, 0], ["Au", "4i", 0, 0, 0.2892], ["Zn", "4h", 0, 0.2027, 0.5], ["Zn", "4j", 0.5, 0, 0.1441], ["Zn", "8l", 0, 0.2978, 0.1368]]}}, "values": {"formation_energy_eV_per_atom": -0.136, "energy_above_hull_meV_per_atom": 27, "cohesive_energy_eV_per_atom": 2.12, "band_gap_eV": 0.0, "states_at_fermi_level_per_eV_per_atom": 0.28, "unenhanced_sommerfeld_coefficient_mJ_per_K2_per_mol_of_atoms": 0.66, "density_g_per_cm3": 9.73, "volume_Å3_per_atom": 15.08, "magnetic_order": "ferromagnetic", "kind_of_order_is_decided_in_this_method": true, "net_moment_μB_per_formula_unit": 3.35, "formation_energy_with_spin_orbit_eV_per_atom": -0.146, "band_gap_with_spin_orbit_eV": 0.0, "states_at_fermi_level_with_spin_orbit_per_eV_per_atom": 0.29, "dimensions_of_bonding": 3, "is_polar": false, "nearest_neighbours_Å": {"Zn–Zn": 2.61, "Mn–Zn": 2.62, "Au–Zn": 2.64}, "neighbours": {"Mn": "12 Zn (4 at 2.62, 4 at 2.67 and 4 at 2.99 Å)", "Au": "10 Zn (2 at 2.64, 4 at 2.68 and 4 at 2.72 Å)", "Zn1": "7 Zn (4 at 2.61, 2 at 2.64 and 1 at 2.92 Å), 2 Au at 2.72 Å and 2 Mn at 2.99 Å", "Zn2": "2 Au at 2.64 Å, 8 Zn (2 at 2.64, 2 at 2.75 and 4 at 3.03 Å) and 2 Mn at 2.67 Å", "Zn3": "7 Zn at 2.61 to 3.03 Å, 1 Mn at 2.62 Å and 3 Au (2 at 2.68 and 1 at 2.72 Å)"}, "shortest_distances_of_other_pairs_Å": {"Mn–Au": 3.16}, "lowest_mixture_of_other_formulas": [{"formula": "AuZn3", "space_group": "Pm-3n", "share_of_atoms": 0.687, "formation_energy_eV_per_atom": -0.18, "structure_is_from": "the Materials Project"}, {"formula": "MnZn3", "space_group": "Pm-3m", "share_of_atoms": 0.283, "formation_energy_eV_per_atom": -0.101, "structure_is_from": "the Materials Project"}, {"formula": "Mn2Au", "space_group": "I4/mmm", "share_of_atoms": 0.03, "formation_energy_eV_per_atom": -0.344, "structure_is_from": "the Materials Project"}], "energy_above_that_mixture_meV_per_atom": 27}, "run_times": {"relaxation_and_ground_state": ["The learned potential PET-OMat, first guess at the structure, which DFT may not use (11 atoms): 13 s on 4 vCPUs (AMD EPYC).", "r²SCAN single point (11 atoms, 48 k-points, spin-polarised): 11 s on 4 vCPUs (AMD EPYC).", "r²SCAN single point, 12 runs (spin-polarised): from 8 s (11 atoms, 288 k-points, light settings) to 65 s (44 atoms, 96 k-points, light settings) on 16 vCPUs (AMD EPYC), summing to 4.2 min.", "r²SCAN relaxation, 4 runs (spin-polarised): from 23 s (11 atoms, 288 k-points, 7 steps) to 64 s (22 atoms, 288 k-points, 5 steps) on 16 vCPUs, summing to 2.5 min.", "r²SCAN single point with band energies (11 atoms, 576 k-points, bands at 228 k-points, spin-polarised): 35 s on 16 vCPUs (Intel Xeon).", "r²SCAN single point with density of states (11 atoms, 135 k-points, 1,080-point k-mesh for the density of states, spin-polarised): 19 s on 16 vCPUs (AMD EPYC).", "r²SCAN+SOC single point with density of states (11 atoms, 135 k-points, 1,080-point k-mesh for the density of states): 50 s on 16 vCPUs (AMD EPYC).", "Together these used 2.3 vCPU-hours."]}}